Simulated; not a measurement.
{"formula": "La2Ta3O8S2", "space_group": "Pnnm", "property": "self-trapping of a carrier as a small polaron", "of": {"carrier": "hole"}, "method": {"name": "r²SCAN supercell at one k-point, searched from several distortions in PBEsol, with the carrier's self-interaction avoided by taking its energy from an orbital of the distorted, neutral cell and its forces from a run with a twentieth of it, and corrected for the cell's size", "program": "VASP 6.6.1, with our DFT code for the permittivities, and pydefect 0.10.1 for the correction", "known_error": "In 34 cases in oxides and halides, of which only three were free holes, it agreed with measurement on whether a carrier traps itself."}, "notes": ["The values leave out spin–orbit coupling.", "The remaining notes are on the crystal's structure and ground state.", "The gap in r²SCAN is typically 20 to 30% too narrow, by our tests."], "structure": {"cell": {"a": 9.893, "b": 11.83, "c": 7.657}, "sites": [["La", "4g", 0.2055, 0.3353, 0], ["La", "4g", 0.2713, 0.8449, 0], ["Ta", "4e", 0, 0, 0.287], ["Ta", "8h", 0.1365, 0.5809, 0.2502], ["O", "4g", 0.1332, 0.554, 0], ["O", "4g", 0.3493, 0.0498, 0], ["O", "8h", 0.0558, 0.3976, 0.2559], ["O", "8h", 0.1969, 0.9756, 0.2656], ["O", "8h", 0.2129, 0.7226, 0.25], ["S", "4g", 0.0195, 0.1327, 0], ["S", "4g", 0.4822, 0.6536, 0]], "relaxed_in": "r²SCAN", "starting_structure": "a calculated one from the Materials Project"}, "values": {"trapping_energy_eV": null}, "ground_state": {"method": "r²SCAN", "program": "our DFT code", "energy_above_hull_meV_per_atom": 0, "magnetic_order": "none"}, "notes_on_the_results": {"notes": ["The supercell has 120 atoms, and its images lie 12.5 Å apart. In that cell, at one mean-value k-point, away from Γ, VASP relaxed five starting distortions with PBEsol, and then with r²SCAN the lowest that stayed localised. In r²SCAN, at that k-point, the undistorted cell's highest filled orbital is 89% on Ta and 8% on S, counting only what lies within spheres about the atoms. The hole's level is the energy of the highest filled orbital of the distorted, neutral cell.", "Self-trapping energy: not settled, since from one starting structure its level reached the other band edge, which a semilocal gap puts too near, and the method can't follow it there. Another starting structure left the hole on a bonded pair of Ta that were 3.26 Å apart, where it gains 0.54 eV over a free one at the valence-band top, so by this method the trapping energy is at least that.", "In that state its level lies 1.06 eV above the valence-band top. These numbers, and the structure below, are only for information and may be wrong.", "The carrier is shared by two Ta that were already bonded, and hold 40% of its orbital each. Their bond lengthens from 3.26 to 3.56 Å. The first Ta's 2 bonds to O, of 1.98 Å, shorten by 0.01 Å, and its 4 bonds to S, of 2.45 to 2.71 Å, change by between −0.11 and +0.05 Å.", "These energies already include pydefect's correction for the cell's small size, mostly for the ions' polarisation beyond it. It lowers the hole's energy by 0.20 eV and deepens its level by 0.42 eV, but those parts depend on the supercell. The correction uses a high-frequency permittivity of 5.3 to 6.6 by axis, and a static permittivity of 17 to 29 by axis."]}, "run_times": {"this_property": ["Our DFT code, r²SCAN single point (60 atoms, 12 k-points): 35 s on 4 vCPUs (AMD EPYC).", "Our DFT code, r²SCAN DFPT Γ-point phonons, permittivity and Born charges with their ground state (60 atoms, 24 k-points, further k-points of its own for the field's response): 13 min on 16 vCPUs (Intel Xeon).", "pydefect, finite-size charge corrections, 5 runs: 4 to 5 s each on 4 vCPUs (AMD EPYC), summing to 24 s."]}}